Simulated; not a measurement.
{"formula": "Na6Sr3P4S16", "space_group": "R3m", "property": "spin–orbit splittings at the band edges", "method": {"name": "r²SCAN with spin–orbit coupling", "program": "dft", "known_error": "In our tests on 11 semiconductors with no atom heavier than tellurium, r²SCAN's split-off energies were typically 5% under the measured ones (in Carrier and Wei, arXiv:cond-mat/0403409), while its gaps are usually too narrow, and its spin splittings have had only one test against measurement (Sakano et al., arXiv:1205.3005)."}, "notes": ["The bands, and so the gap, were made self-consistent with spin–orbit coupling, with no atom moved.", "Coordinates of k are in the reciprocal axes of the conventional cell.", "The remaining notes are on the crystal's structure and ground state.", "The gap in r²SCAN is typically 20 to 30% too narrow, by our tests."], "values": {"r²SCAN_gap_without_the_coupling_eV": 2.76, "r²SCAN_gap_with_the_coupling_eV": 2.76, "valence_top_at": "zone-boundary point k = (0, 1, 0.5)", "conduction_bottom_at": "zone-boundary point k = (0, 1, 0.5)", "valence_spin_splitting_meV": 0, "valence_spin_splitting_coefficient_α_eV_Å": "under 0.05", "conduction_spin_splitting_meV": 0, "conduction_spin_splitting_coefficient_α_eV_Å": "under 0.05"}, "structure": {"cell": {"a": 19.463, "c": 6.143}, "sites": [["Na", "18c", 0.0239, 0.2409, 0], ["Sr", "9b", 0.2476, 0.7524, 0.1174], ["P", "3a", 0, 0, 0.8575], ["P", "9b", 0.1597, 0.8403, 0.4441], ["S", "3a", 0, 0, 0.5204], ["S", "9b", 0.0999, 0.9001, 0.3747], ["S", "9b", 0.1711, 0.8289, 0.7738], ["S", "9b", 0.2748, 0.7252, 0.6159], ["S", "18c", 0.0971, 0.3669, 0.3049]], "relaxed_in": "r²SCAN", "starting_structure": "a guess, made by putting other elements into another crystal's structure, and relaxing or resizing it with learned potentials"}, "ground_state": {"method": "r²SCAN", "program": "dft", "energy_above_hull_meV_per_atom": 3, "magnetic_order": "none"}, "notes_on_the_results": {"notes": ["Without the coupling, neither edge is a threefold level that lies clear of the other bands, so no split-off energy is given.", "Spins at the valence edge: the band's two branches lie within 1 meV of each other. Near the zone-boundary point k = (0, 1, 0.5) they have no splitting that is linear in k, or one with a coefficient under 0.05 eV Å. The fit gives about 0.024, which is too small to be resolved here.", "Spins at the conduction edge: the band's two branches lie within 1 meV of each other. Near the zone-boundary point k = (0, 1, 0.5) they have no splitting that is linear in k, or one with a coefficient under 0.05 eV Å."]}, "run_times": {"this_property": ["r²SCAN+SOC single point with band energies (29 atoms, 16 k-points, with a search for the band edges over many further k-points): 56 s on 16 vCPUs (AMD EPYC)."]}}